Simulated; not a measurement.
{"formula": "NiIrZn2", "space_group": "P4/mmm", "property": "electric field gradients and quadrupole couplings", "method": {"name": "r²SCAN", "program": "our DFT code", "known_error": "These runs use's own PAW data, which differ from the ground state's."}, "notes": ["The gradients are for atoms at rest. Vzz is the tensor's principal value of largest size. A coupling is the size of eQVzz/h, for the isotope's tabulated quadrupole moment Q (Stone, IAEA, INDC(NDS)-0833, 2021).", "Spin–orbit coupling is left out, which can move the gradients at and beside Ir. In our tests it moved some heavy elements' by next to nothing, and Bi's in Bi₂Se₃ by over half."], "caution": "Some of these results are doubtful; see the notes after them.", "values": {"sites": {"Ni": {"Vzz_1e21_V_per_m2": -0.65, "asymmetry": 0.0, "isotope": "61Ni", "quadrupole_coupling_size_MHz": 2.54, "highest_NQR_line_MHz": 1.27}, "Ir": {"Vzz_1e21_V_per_m2": -1.5, "asymmetry": 0.0, "Vzz_axis": "along c", "isotope": "191Ir", "quadrupole_coupling_size_MHz": 29.6, "highest_NQR_line_MHz": 14.8}, "Zn": {"Vzz_1e21_V_per_m2": 4.56, "asymmetry": 0.64, "isotope": "67Zn", "quadrupole_coupling_size_MHz": 13.4, "highest_NQR_line_MHz": 3.78}}}, "structure": {"cell": {"a": 4.075, "c": 3.056}, "sites": [["Ni", "1a", 0, 0, 0], ["Ir", "1c", 0.5, 0.5, 0], ["Zn", "2e", 0, 0.5, 0.5]], "relaxed_in": "r²SCAN", "starting_structure": "a calculated one from the Alexandria database"}, "ground_state": {"method": "r²SCAN", "program": "our DFT code", "energy_above_hull_meV_per_atom": 0, "magnetic_order": "none"}, "notes_on_the_results": {"notes": ["At Ir, a coarser mesh of k-points changes the gradient by 7%.", "By Löwdin's projections in our DFT code, Ir's d orbitals hold 8.54 electrons, and dxy + dx²−y² − (dxz + dyz)/2 − dz² is +0.07, with z along the axis of Vzz. These counts move charge from anions to cations, so they compare only between sites with like neighbours, and to about 0.03 electron. A positive imbalance makes Vzz more positive, but uneven p orbitals, which aren't counted, often outweigh it.", "The gradient at Ir is less sure than the known error says.", "The gradient at Ni is less sure than the known error says. In our repeats of gradients over 0.3 × 10²¹ V/m² that passed our other checks, our DFT code's and VASP's sizes differed by over a quarter at 17 of 48 sites of Ni, against 4% of the sites of most other elements.", "At Ni and Zn, a coarser mesh of k-points may change the gradient by up to a quarter, or by 0.04 × 10²¹ V/m² where it is small.", "The remaining notes are on the crystal's structure and ground state.", "Learned potentials relaxed some other structures of this formula and put them higher, and DFT didn't calculate them, so one may still be lower."]}, "run_times": {"this_property": ["Our DFT code, r²SCAN single point with electric field gradients (4 atoms, 19,600 k-points): 2.7 min on 4 vCPUs (Intel Xeon).", "Our DFT code, r²SCAN single point with electric field gradients on a coarser k-mesh as a check (4 atoms, 7,448 k-points): 28 s on 4 vCPUs (Intel Xeon).", "Our DFT code, r²SCAN single point (4 atoms, 3,840 k-points): 24 s on 4 vCPUs (AMD EPYC).", "Together these used 14 vCPU-minutes."]}}